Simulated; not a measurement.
{"formula": "Na2Ba3Pd", "space_group": "Cmmm", "property": "relaxed structure and formation energy", "method": {"name": "r²SCAN", "program": "dft", "known_error": "On alloys and other crystals with few anions or none in our tests, it missed measured formation enthalpies by 0.05 eV per atom and volumes by 1.5% on average. Its competing phases and elements may have used any of our builds. Put on one zero, their energies agreed within 0.13 meV per atom in nine of ten, but about one magnetic run in fifty ended in another state."}, "notes": ["A learned potential took the relaxation's first steps, and DFT finished it. No distortion of lower symmetry was looked for, except any that an order of spins or orbitals brings, so the crystal may be unstable against one.", "The hull is built from a list of measured and predicted phases of these elements, in the same method. Most of those were relaxed by a learned potential and then loosely by DFT, which in a few left the potential's cell as it was.", "In our tests the cohesive energies of 22 transition metals missed by 0.4 eV per atom on average, and a compound carries its elements' errors in proportion.", "The states at the Fermi level are averaged over about 0.1 eV.", "A label such as Ba1 counts that element's sites, in the structure's order.", "The formation energy is relative to bcc Na, bcc Ba and fcc Pd (ferromagnetic in r²SCAN, unlike the real metal; the moments lower that metal by about 10 meV per Pd atom).", "Our list of phases has no other structure of this formula, so none was compared."], "structure": {"cell": {"a": 6.361, "b": 19.983, "c": 4.515}, "sites": [["Na", "4i", 0, 0.2041, 0], ["Ba", "2a", 0, 0, 0], ["Ba", "4j", 0, 0.3886, 0.5], ["Pd", "2b", 0.5, 0, 0]], "relaxed_in": "r²SCAN", "before_relaxation": {"source": "a calculated one from the Alexandria database", "space_group": "Cmmm", "cell": {"a": 6.371, "b": 19.807, "c": 4.519}, "sites": [["Na", "4i", 0, 0.2034, 0], ["Ba", "2a", 0, 0, 0], ["Ba", "4j", 0, 0.386, 0.5], ["Pd", "2b", 0.5, 0, 0]]}}, "values": {"formation_energy_eV_per_atom": -0.23, "energy_above_hull_meV_per_atom": 25, "cohesive_energy_eV_per_atom": 2.29, "band_gap_eV": 0.0, "states_at_fermi_level_per_eV_per_atom": 0.62, "unenhanced_sommerfeld_coefficient_mJ_per_K2_per_mol_of_atoms": 1.47, "density_g_per_cm3": 3.27, "volume_Å3_per_atom": 47.82, "magnetic_order": "none", "dimensions_of_bonding": 3, "is_polar": false, "nearest_neighbours_Å": {"Ba–Pd": 3.17, "Na–Na": 3.67}, "neighbours": {"Na": "2 Na at 3.67 Å (120° apart) and 7 Ba (1 at 4.08 and 6 at 4.32 Å)", "Ba1": "2 Pd at 3.18 Å (180° apart) and 2 Na at 4.08 Å", "Ba2": "2 Pd at 3.17 Å (91° apart) and 6 Na at 4.32 Å", "Pd": "6 Ba (4 at 3.17 and 2 at 3.18 Å) [octahedron]"}, "lowest_mixture_of_other_formulas": [{"formula": "Na3Ba3Pd", "space_group": "Fd-3m", "share_of_atoms": 0.778, "formation_energy_eV_per_atom": -0.228, "structure_is_by_analogy": true}, {"formula": "Ba10Pd3", "space_group": "C2", "share_of_atoms": 0.181, "formation_energy_eV_per_atom": -0.328, "structure_is_from": "our own calculations"}, {"formula": "Ba2Pd", "space_group": "R3m", "share_of_atoms": 0.042, "formation_energy_eV_per_atom": -0.452, "structure_is_from": "OQMD"}], "energy_above_that_mixture_meV_per_atom": 25}, "notes_on_the_results": {"notes": ["The relaxed crystal is itself among the listed phases, one from Alexandria.", "No moments survive from a start with parallel spins."]}, "run_times": {"relaxation_and_ground_state": ["The learned potential PET-MAD, first guess at the structure, which DFT may not use (6 atoms): 11 s on 4 vCPUs (Intel Xeon).", "r²SCAN single point, 3 runs (6 atoms): from 4 s (120 k-points, light settings) to 14 s (40 k-points, spin-polarised) on 4 vCPUs (AMD EPYC), summing to 29 s.", "r²SCAN relaxation, 2 runs (6 atoms): 6 s (168 k-points, 6 steps) and 8 s (320 k-points, 5 steps) on 16 vCPUs (AMD EPYC).", "r²SCAN single point with band energies (6 atoms, 144 k-points, bands at 149 k-points): 8 s on 16 vCPUs (Intel Xeon).", "Together these used 8.5 vCPU-minutes."]}}